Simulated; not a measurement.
{"formula": "Na2PbPaCl8", "space_group": "P2/m", "property": "magnetic ground state among collinear orders", "method": {"name": "r²SCAN+rVV10", "program": "dft", "known_error": "On compounds of Ce, Yb and the actinides in our tests, it told rightly whether a magnet has a net moment or is an antiferromagnet in 29 of 41, and gave moments to 30 of 43 that have no magnetic order. Its competing phases and elements may have used any of our builds. Put on one zero, their energies agreed within 0.13 meV per atom in nine of ten, but about one magnetic run in fifty ended in another state."}, "notes": ["The moments are spins alone, and a site's is that within a sphere whose radius is about 0.4 of its atom's shortest bond.", "The values with spin–orbit coupling rest on a further run, with no atom moved and the spins started along c. All the others leave it out.", "Few compounds of Pa have been made, so a missing competing phase is likelier than usual.", "A partly filled 5f shell has several states in r²SCAN, and a calculation can end in one that is up to 0.1 eV per atom above the lowest, with another gap and another ranking of the magnetic orders.", "The moments on protactinium are the spins alone, without the orbital moment, which opposes the spin and is usually as large or larger. The real moments on protactinium, and their order, may be quite different, or they may vanish.", "r²SCAN puts the filled 5f levels of protactinium too high and the empty ones too low, so the real gap may be much wider than r²SCAN's, as it was by 1.5 to 2 eV in our tests of three dioxides.", "With spin–orbit coupling a gap in r²SCAN+rVV10 is usually too narrow, so it needn't be nearer the real one than the gap without."], "caution": "Some of these results are doubtful; see the notes after them.", "values": {"magnetic_order": "ferromagnetic", "kind_of_order_is_decided_in_this_method": false, "net_moment_μB_per_formula_unit": 1.0, "magnetisation_T": 0.034, "site_moments_μB": {"Pa": 0.93}, "with_spin_orbit": {"sizes_of_spin_moments_μB": {"Pa": 0.86}, "net_spin_moment_μB_per_formula_unit": 0.93}, "without_it_on_the_same_k_points": {"sizes_of_spin_moments_μB": {"Pa": 0.93}, "net_spin_moment_μB_per_formula_unit": 1.0}, "list_of_orders": [{"order": "spins opposed in all of the Pa–Pa pairs at 6.24 Å, none at 6.49 Å and all at 8.55 Å", "energy_meV_per_magnetic_atom": -0.1}, {"order": "spins opposed in all of the Pa–Pa pairs at 6.24 Å, none at 6.49 Å and none at 8.55 Å", "energy_meV_per_magnetic_atom": -0.1}, {"order": "spins opposed in none of the Pa–Pa pairs at 6.24 Å, none at 6.49 Å and all at 8.55 Å", "energy_meV_per_magnetic_atom": 0.0}, {"order": "parallel spins", "energy_meV_per_magnetic_atom": 0}]}, "structure": {"cell": {"a": 6.245, "b": 8.547, "c": 6.487, "beta": 91.71}, "sites": [["Na", "2i", 0, 0.2394, 0], ["Pb", "1g", 0.5, 0, 0.5], ["Pa", "1h", 0.5, 0.5, 0.5], ["Cl", "2m", 0.2341, 0, 0.1522], ["Cl", "2n", 0.2437, 0.5, 0.1683], ["Cl", "4o", 0.2625, 0.2731, 0.6566]], "relaxed_in": "r²SCAN+rVV10", "starting_structure": "a calculated one from the Alexandria database"}, "ground_state": {"method": "r²SCAN+rVV10", "program": "dft", "energy_above_hull_meV_per_atom": 52}, "notes_on_the_results": {"notes": ["By their coarse meshes of k-points, the list's energies can be several meV off.", "The lowest orders that were compared lie within 1 meV per magnetic atom of each other, so in this method the crystal would order only below about 10 K, if at all, unless other pairs of spins couple more strongly.", "The magnetic order is undecided, since the lowest states are too close to rank with confidence. One of them has opposed spins and no net moment, and the values are for another.", "No state is clearly lower than this one, of those found from nine collinear starts. The list's distances and energies, per Pa, are from rougher runs with fewer k-points, on the structure relaxed from parallel spins. With the full k-points, and relaxed only where that promised a gain, the best other state lies 0.1 meV per Pa lower. That is so slight that parallel spins are shown by convention. The list leaves out further states, from 0.0 up."]}}